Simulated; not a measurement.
{"formula": "Ca3CePu2N6", "space_group": "C2/m", "property": "refractive index and optical absorption", "method": {"name": "r²SCAN by independent particles, moved to HSE06's gap, without excitons, local fields, phonons or spin–orbit coupling", "program": "dft", "known_error": "We have no test on magnets, and in our tests on 54 other crystals with direct gaps over 1.2 eV, it missed the refractive index measured below the gap by 3% on average."}, "notes": ["Spin–orbit coupling, which is left out, splits a partly filled f shell, and may change the gap and this spectrum markedly.", "The onsets share the error of HSE06's gap. We have no test on such magnets, and in our tests on four magnetic dioxides of actinides HSE06 missed the measured gap by 0.3 eV on average.", "Coordinates of k are in the reciprocal axes of the conventional cell.", "The remaining notes are on the crystal's structure and ground state.", "A partly filled 5f shell has several states in r²SCAN, and a calculation can end in one that is up to 0.1 eV per atom above the lowest, with another gap and another ranking of the magnetic orders.", "r²SCAN puts the filled 5f levels of plutonium too high and the empty ones too low, so the real gap may be much wider than r²SCAN's.", "r²SCAN can choose the wrong magnetic order, or give one to a crystal that really has none."], "caution": "Some of these results are doubtful; see the notes after them.", "structure": {"cell": {"a": 15.327, "b": 3.519, "c": 6.979, "beta": 102.68}, "sites": [["Ca", "2a", 0, 0, 0], ["Ca", "4i", 0.3336, 0, 0.6666], ["Ce", "2c", 0, 0, 0.5], ["Pu", "4i", 0.3331, 0, 0.1657], ["N", "4i", 0.1632, 0, 0.6056], ["N", "4i", 0.1728, 0, 0.063], ["N", "4i", 0.4935, 0, 0.2632]], "relaxed_in": "r²SCAN", "starting_structure": "a calculated one from the Alexandria database"}, "values": {"refractive_index_at_long_wavelengths": 3.02, "electronic_permittivity": 9.14, "refractive_index_at_589_nm": 3.2, "refractive_index_at_589_nm_by_polarisation": {"at 37° from c": 3.06, "at 24° from a": 2.8, "along b": 3.76}, "birefringence_at_long_wavelengths": 0.703, "birefringence_at_589_nm": 0.958, "abbe_number": null, "onset_of_direct_absorption_at_1_per_μm_eV": 1.34, "onset_above_band_gap_eV": 0.0, "onset_of_direct_absorption_at_10_per_μm_eV": 1.69, "direct_absorption_at_589_nm_per_μm": 19, "efficiency_of_an_ideal_solar_cell_0.5_μm_thick_by_direct_absorption_percent": 33.6}, "ground_state": {"method": "r²SCAN", "program": "dft", "energy_above_hull_meV_per_atom": 0, "magnetic_order": "ferromagnetic"}, "notes_on_the_results": {"notes": ["Every transition is moved up by 0.87 eV, which makes the least direct gap 1.34 eV, as in HSE06. That is also its band gap.", "The transition across r²SCAN's least direct gap, at a point near k = (0.23, 0.4, 0.19), is weak: its Kane energy 2|p|²/m is 0.17 eV, as a mean over polarisations. No transition at that point up to 3.0 eV higher has a mean Kane energy of 1 eV.", "Some polarisation reaches 1 per μm at 1.34 eV, and at 1.45 eV all of them do, a spread of 0.10 eV. The first polarisation lies at 46° from a and the last at 32° from c, 89° apart.", "Up to 8 eV, the mean ε₂, smoothed by 0.1 eV, has peaks of 7.4 at 2.3 eV and 6.6 at 5.3 eV.", "Light of 589 nm lies above the direct gap, so the index there is the real part of a complex one, which we haven't tested and which can change fast with the wavelength. The mean index doesn't rise from 656 nm to 486, where it is 3.38 and 2.58, so it has no Abbe number.", "Sunlight (AM1.5G) offers 34.9 mA/cm² above the band gap of 1.34 eV, of which a film 500 nm thick on a mirror, with no reflection at its front, absorbs 34.8. With only the radiative loss of a perfect absorber with that gap, a film's efficiency would be 33.6%. That is as uncertain as the absorption near the edge.", "The shift exceeds the gap that it corrects, so the strength of the absorption near the edge is uncertain. Where that absorption is strong, the index is uncertain too, even at long wavelengths. In a magnet one shift for all transitions is crude, and those within an ion's own shell, which colour many such crystals, are missing. With Pu, spin–orbit coupling could lower the edge by anything from almost nothing to about 1.2 eV, and no value from this spectrum is corrected for that. If p, d or f levels of Pu form a band edge, spin–orbit coupling mixes them, which can brighten a weak or forbidden transition, though not one that parity forbids, and can shrink the spread between polarisations. r²SCAN misplaces the f levels of Ce and Pu, so the transitions from or to them are unreliable.", "The remaining notes are on the crystal's structure and ground state.", "The ground state's moments on plutonium are the spins alone, without the orbital moments that spin–orbit coupling brings. The real moments on plutonium, and their order, may be quite different, or they may vanish."]}, "run_times": {"this_property": ["HSE06 single point with band energies, 2 runs (12 atoms, 36 k-points, bands at 8 k-points, spin-polarised): 5.3 to 6.4 min each on 16 vCPUs (Intel Xeon).", "PBEsol+U single point, 2 runs (12 atoms, 15 k-points, spin-polarised): 23 to 26 s each on 4 vCPUs (Intel Xeon).", "PBEsol+U search for the lowest filling of the orbitals (12 atoms, 15 k-points, spin-polarised, light settings): 66 s on 4 vCPUs (Intel Xeon).", "r²SCAN single point with independent-particle optics, 2 runs (12 atoms, 270 k-points, spin-polarised): 2.1 min (1 k-point for the optics, 66 empty bands) and 11 min (90 empty bands, k·p interpolation between the k-points) on 16 vCPUs (Intel Xeon).", "Together these used 6.8 vCPU-hours."]}}